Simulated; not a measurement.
{"formula": "Ti6GeN", "space_group": "R-3m", "property": "plasma frequency and Fermi velocity", "method": {"name": "r²SCAN", "program": "The DFT code and BoltzTraP2 26.3.1", "known_error": "In our tests on 28 metals, its plasma frequencies missed the measured ones by 13% in the median and were mostly too high, most of all in the magnets Fe and FeSn, at 1.7 and 2.6 times the measured."}, "notes": ["BoltzTraP2 interpolated the bands from 504 irreducible k-points. The sums over the Fermi surface are at 300 K, without spin–orbit coupling. The plasma frequency is Drude's, unscreened. All electrons are taken to have one mean free path λ, which isn't calculated. Correlations that make electrons heavier are left out."], "values": {"plasma_frequency_eV": 2.43, "rms_fermi_velocity_1e5_m_per_s": 2.74, "resistivity_times_mean_free_path_1e-16_ohm_m2": 24.4, "lowest_plasma_frequency_eV": 2.12, "highest_plasma_frequency_eV": 2.94, "resistivity_times_mean_free_path_along_best_axis_1e-16_ohm_m2": 17.3, "resistivity_times_mean_free_path_along_worst_axis_1e-16_ohm_m2": 30.7}, "structure": {"cell": {"a": 7.839, "c": 6.857}, "sites": [["Ti", "18h", 0.1299, 0.8701, 0.651], ["Ge", "3a", 0, 0, 0], ["N", "3b", 0, 0, 0.5]], "relaxed_in": "r²SCAN", "starting_structure": "a calculated one from the Alexandria database"}, "ground_state": {"method": "r²SCAN", "program": "dft", "energy_above_hull_meV_per_atom": 84, "magnetic_order": "none"}, "notes_on_the_results": {"notes": ["The plasma frequency is 2.12 eV in the ab plane and 2.94 along c, with a root mean square of 2.43. On their own k-mesh, these sums have 0.46 states per eV and atom at the Fermi level.", "The resistivity times λ is 30.7 × 10⁻¹⁶ Ω m² in the ab plane and 17.3 along c, with a harmonic mean of 24.4."]}, "run_times": {"this_property": ["r²SCAN single point with band energies (8 atoms, 350 k-points, bands at 85 k-points): 16 s on 4 vCPUs (AMD EPYC).", "r²SCAN single point with band energies, 4 runs (8 atoms, 350 k-points): from 8 s (bands at 226 k-points) to 15 s (bands at 504 k-points) on 16 vCPUs (AMD EPYC), summing to 41 s.", "BoltzTraP2, band interpolation and Boltzmann transport, 3 runs (8 atoms): from 3 s (4 bands, 85 irreducible k-points) to 5 s (5 bands, 504 irreducible k-points) on 4 vCPUs (AMD EPYC), summing to 12 s.", "Together these used 13 vCPU-minutes."]}}